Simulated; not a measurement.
{"formula": "Mn2Ni3Ga", "space_group": "P-3m1", "property": "plasma frequency and Fermi velocity", "method": {"name": "r²SCAN", "program": "The DFT code and BoltzTraP2 26.3.1", "known_error": "In our tests on 28 metals, its plasma frequencies missed the measured ones by 13% in the median and were mostly too high, most of all in the magnets Fe and FeSn, at 1.7 and 2.6 times the measured."}, "notes": ["BoltzTraP2 interpolated the bands from 724 irreducible k-points. The sums over the Fermi surface are at 300 K, without spin–orbit coupling. The plasma frequency is Drude's, unscreened. All electrons are taken to have one mean free path λ, which isn't calculated. Correlations that make electrons heavier are left out.", "These are the figures of the magnetic order that is given, and can change much with that order.", "The remaining notes are on the crystal's structure and ground state.", "r²SCAN can give a metal moments that are too large, or that the real one lacks, and can choose the wrong order.", "r²SCAN's large moments on Mn made several metals' volumes over 5% too large in our tests."], "values": {"plasma_frequency_eV": 5.87, "rms_fermi_velocity_1e5_m_per_s": 4.57, "resistivity_times_mean_free_path_1e-16_ohm_m2": 9.29, "lowest_plasma_frequency_eV": 4.96, "highest_plasma_frequency_eV": 6.27, "resistivity_times_mean_free_path_along_best_axis_1e-16_ohm_m2": 8.57, "resistivity_times_mean_free_path_along_worst_axis_1e-16_ohm_m2": 11.2, "spin_polarisation_of_current_percent": 68}, "structure": {"cell": {"a": 4.092, "c": 5.036}, "sites": [["Mn", "2d", "1/3", "2/3", 0.1721], ["Ni", "1a", 0, 0, 0], ["Ni", "2d", "1/3", "2/3", 0.6726], ["Ga", "1b", 0, 0, 0.5]], "relaxed_in": "r²SCAN", "starting_structure": "a calculated one from the Alexandria database"}, "ground_state": {"method": "r²SCAN", "program": "dft", "energy_above_hull_meV_per_atom": 21, "magnetic_order": "ferromagnetic"}, "notes_on_the_results": {"notes": ["The plasma frequency is 6.27 eV in the ab plane and 4.96 along c, with a root mean square of 5.87.", "The resistivity times λ is 8.57 × 10⁻¹⁶ Ω m² in the ab plane and 11.2 along c, with a harmonic mean of 9.29.", "The mean plasma frequency is 5.38 eV for the majority spin and 2.33 eV for the minority spin, which add in squares. In these sums the two spins have 0.15 and 0.62 states per eV and atom, with root-mean-square velocities of 9.63 and 2.02 × 10⁵ m/s. With one relaxation time, the current's spin polarisation is 68%, in favour of the majority spin."]}, "run_times": {"this_property": ["r²SCAN single point with band energies (6 atoms, 1,152 k-points, bands at 101 k-points, spin-polarised): 43 s on 4 vCPUs (Intel Xeon).", "r²SCAN single point with band energies, 5 runs (6 atoms, 1,152 k-points, spin-polarised): from 14 s (bands at 362 k-points) to 26 s (bands at 336 k-points) on 16 vCPUs (Intel Xeon), summing to 94 s.", "BoltzTraP2, band interpolation and Boltzmann transport, 3 runs (6 atoms, 8 bands): from 15 s (101 irreducible k-points) to 18 s (724 irreducible k-points) on 4 vCPUs (AMD EPYC), summing to 49 s.", "Together these used 31 vCPU-minutes."]}}